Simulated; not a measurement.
{"formula": "Ag2CdGeS4", "space_group": "Pmn2_1", "property": "point defect", "of": {"defect": "S vacancy", "site": ["S", "4b", 0.2317, 0.8308, 0.8778]}, "method": {"name": "DD-RSH-CAM supercell at one k-point, with the atoms held where r²SCAN left them after a search in PBEsol, and corrected for its size", "program": "VASP 6.6.1, with our DFT code for the band gap and the permittivities, and pydefect 0.10.1 for the correction", "known_error": "Seven anion vacancies' levels were 0.2 eV from measured ones on average."}, "notes": ["Charges from +2 to 0 were calculated, in a supercell of 48 atoms whose images lie 9.7 Å apart. There, at one mean-value k-point, away from Γ, VASP relaxed nine defect structures with PBEsol, and then, with r²SCAN, the best at each charge that the defect held. A relaxation stops, often at its first step in the second functional, once it is predicted to gain under 4 meV more in the first or 8 meV in the second, and that gain is counted. One that runs out of steps may have up to 50 meV left. The size correction (after Kumagai and Oba) uses a static permittivity of 8.6 to 9.6 by axis. Of three sites it is on the one that is lowest at a charge of +2, by 0.04 and 0.26 eV in PBEsol. Its other charges were started only there, and on another site its levels may differ.", "The remaining notes are on the crystal's structure and ground state.", "r²SCAN puts Cu's and Ag's filled d levels too high, so such a compound's gap is typically 0.6 to 1.1 eV too narrow, and can close."], "caution": "Some of these results are doubtful; see the notes after them.", "structure": {"cell": {"a": 7.79, "b": 7.096, "c": 6.656}, "sites": [["Ag", "4b", 0.242, 0.1725, 0], ["Cd", "2a", 0, 0.3583, 0.4812], ["Ge", "2a", 0, 0.6734, 0.9847], ["S", "2a", 0, 0.3809, 0.8657], ["S", "2a", 0, 0.68, 0.319], ["S", "4b", 0.2317, 0.8308, 0.8778]], "relaxed_in": "r²SCAN", "starting_structure": "a calculated one from the Materials Project"}, "values": {"host_band_gap_eV": 2.28, "stable_charges": [2, 0], "further_charges_may_be_stable": true, "transition_levels": [{"charges": "+2/0", "above_valence_band_eV": 1.01, "below_conduction_band_eV": 1.26}]}, "ground_state": {"method": "r²SCAN", "program": "our DFT code", "energy_above_hull_meV_per_atom": 0, "magnetic_order": "none"}, "notes_on_the_results": {"notes": ["VASP then ran DD-RSH-CAM on three of the defect's structures and on the perfect cell, with the atoms held. Those are the states that were stable in r²SCAN or might become so, and the hybrid hasn't tested any other charge. The valence-band top is the perfect cell's highest level, moved by r²SCAN's step from its k-point to the true top, and the gap of 2.3 eV is DD-RSH-CAM's by our DFT code. DD-RSH-CAM's share of exact exchange falls from 100% at short range to 16% at long range, which is the inverse of the crystal's electronic permittivity, and is half way between at 0.4 Å.", "As the Fermi level rises through the gap, the defect's charge seems to go from +2 to 0. (+2/0) lies 1.01 eV above the valence-band top and 1.26 eV below the conduction-band bottom. It takes more than one electron at once (negative U), and there the charge +1 lies 0.20 eV higher. No negative state was found to be stable in the gap.", "Counting from the valence-band top, the study from r²SCAN's energies, in HSE06's gap of 1.8 eV, has (+2/0) at 0.55 eV. That puts (+2/0) 1.21 eV below HSE06's conduction-band bottom.", "At a charge of +2, its nearest Ge (at first 2.24 Å away) moves about 0.8 Å outwards, its 2 nearest Ag (at first 2.52 to 2.56 Å away) move about 0.7 Å outwards, and its nearest Cd (at first 2.58 Å away) moves about 0.85 Å outwards. At a charge of 0, its nearest Ge (at first 2.24 Å away) moves about 0.5 Å inwards, its 2 nearest Ag (at first 2.52 to 2.56 Å away) move about 0.6 Å outwards, and its nearest Cd (at first 2.58 Å away) moves about 0.85 Å outwards.", "No run was made at a negative charge, since the search stops where PBEsol shows no level of the defect's own for more electrons, so such a state isn't ruled out.", "The study in r²SCAN has these doubts, which the hybrid hasn't tested. A separate search, for the crystal's doping limits, found this defect lower, with a formation energy at the valence-band top of 2.84 eV at a charge of −1 and 4.88 eV at −2, though perhaps on another site. So a stable charge or a level may be missing or wrong here.", "Another form of this crystal is 3 meV per atom lower, so this one may be unstable to a distortion that this supercell can't hold."]}, "run_times": {"this_property": ["Our DFT code, r²SCAN DFPT permittivity and Born charges with their ground state (16 atoms, 72 k-points, 294-point k-mesh for the density and further k-points of its own for the field's response): 2.9 min on 16 vCPUs (AMD EPYC).", "Our DFT code, RPA@r²SCAN dielectric matrix at one q-point with its ground state (16 atoms, 2 k-points, 1,535 empty bands, 150 eV screening cutoff): 45 s on 16 vCPUs (Intel Xeon).", "Our DFT code, DD-RSH-CAM single point (16 atoms, 54 k-points): 2.9 min on 16 vCPUs (AMD EPYC).", "Our DFT code, r²SCAN single point (16 atoms, 36 k-points): 12 s on 4 vCPUs (AMD EPYC).", "Our DFT code, HSE06 single point (16 atoms, 54 k-points): 1.9 min on 16 vCPUs (AMD EPYC).", "Our DFT code, r²SCAN single point with band energies (16 atoms, 54 k-points, bands at 4 k-points): 22 s on 4 vCPUs (AMD EPYC).", "Our DFT code, r²SCAN DFPT Γ-point phonons, permittivity and Born charges with their ground state (16 atoms, 72 k-points, 294-point k-mesh for the density and further k-points of its own for the field's response): 6.5 min on 16 vCPUs (Intel Xeon).", "pydefect, finite-size charge corrections, 10 runs: 2 s each on 4 vCPUs, summing to 20 s.", "Its runs, timed or not, include those on the perfect crystal, and the semilocal search for the defect's structures."]}}